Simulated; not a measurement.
{"step": "a step that breaks As96–In99, In99–O184, O112–Al143 and Cl263–H264 and forms In99–O137, In99–Cl263, Ga102–H264 and Al143–O184, which the search gave in place of Ga• + HCl → Ga–Cl + H", "site": "a dangling bond on Ga, backed by two As and one O", "place": "0.5 Å into the In₀.₅Ga₀.₅As from interface 1, the upper cation-terminated (001) face of In₀.₅Ga₀.₅As under Al₂O₃", "stack": "Al₂O₃ on cation-terminated In₀.₅Ga₀.₅As(001)", "model": "The clean cell has 262 atoms and is 11.8 × 11.7 Å in the plane. It repeats 19 Å of In₀.₅Ga₀.₅As and 13 Å of amorphous Al₂O₃, with no vacuum. The cell is a periodic stack of 19 Å of In₀.₅Ga₀.₅As(001), at its own r²SCAN lattice in the plane, and 13 Å of amorphous Al₂O₃, of about 3.2 g/cm³. The alloy is ordered, with In and Ga in alternate planes that are normal to the interface. The channel's two faces have 19 In–O, 14 Ga–O and 2 Ga–H bonds. The film has just enough oxygen to close every shell. The learned potentials NEP89 and PET-MAD melted the film and cooled it over about 140 ps, with restraints that kept the faces' chosen bonds, the layers and a small dipole, and kept it from crystallising. It was chosen from several such quenches for a clean gap and a weak field in the channel, in r²SCAN. r²SCAN made and undid 12 defects in it, to let it settle, and relaxed its atoms and its period. A real interface has many local structures, and this is only one model. The disorder of so small a cell leaves a built-in field of about 0.5 V/nm in the film, in HSE06, which shifts its levels with depth.", "method": "Plane-wave PAW DFT in our DFT code, with waves that fade out about a cutoff of 510 eV and end at 561, the one k-point (¼, ¼, ¼) and 0.01 eV of Gaussian smearing. A model of springs sketched routes for this step, with its possible partners and the sides from which they meet. A learned potential followed those, and proposed 4 routes. The meta-GGA r²SCAN took a single point at each one's top, and relaxed the ends of each, with all atoms free in a fixed lattice. It ran a climbing-image nudged elastic band of five inner images on 3 of them, and the one with about the lowest top is given, with a preference for the named bonds and for low ends. The screened hybrid HSE06 then relaxed that route's ends and band again. The values in the double range-separated hybrid HISS and the long-range corrected hybrid LC-ωPBE are single points on HSE06's structures. The values in r²SCAN+rVV10 and the GGA RPBE are single points on r²SCAN's structures. The periodic images of each stage's fitted dipole are removed by this study's own model of layered dielectrics. Every functional's start, top and end were solved with a search for lower electronic states. This is one step at one site of one model, and another mechanism can be lower. The energies have no vibrations, tunnelling or temperature.", "known_errors": "Against 10 measured activation energies of H₂'s reaction with dangling bonds and of the H's loss, with zero-point terms, HSE06 was 0.35 eV off on average (16% of their size). That missed our marks, but beat predicting no change between like cases. The others' mean misses were: HISS 0.36 eV (17%), r²SCAN 0.39 eV (18%). At the Si and Ge of a channel, its barriers counted from H₂ in the gas were on average 0.33 eV too low (21%), and its energies to free an H atom 0.48 eV too high (18%). Some of the measured barriers count from H₂ dissolved in the oxide, which could move that first error by 0.1 eV (6%) either way. Those are all in Si, SiGe, SiC or SiO₂, and no other material's, passivant's or step's energy was checked. In 162 cases drawn at random, a wider search from another seed found a top over 0.1 eV lower in r²SCAN for 11, by up to 1.05 eV (65% of its barrier). In 124 cases, VASP's r²SCAN barrier on the same structures differed by 0.01 eV on average (0.9%). A site alone was relaxed once from the clean stack's structure, with no search for lower forms. ", "notes": ["The path was begun for the named step, so a more direct one between these ends can be much lower.", "In HSE06 and r²SCAN the H that is given off ends bonded to Ga102, and not as a free atom.", "In r²SCAN the program warned that an end may lie above its minimum, which would make the barrier from it too low.", "In r²SCAN another route's start, with the reactants placed otherwise, lies 0.10 eV under this one's, so the barrier from there is that much higher."], "conventions": "The reaction energy is the end's less the start's. Each is this route's own local minimum, with the reactants or the products side by side, and their lowest form can lie well under it. Atoms keep their numbers in the clean stack, but for added ones and the site's own H, which follow those, and z runs across the layers. Each near atom is given in one periodic image, so a bond may cross the cell's edge. An IAO charge is an atom's charge in our DFT code's intrinsic atomic orbitals.", "bonds_in_HSE06": {"broken": ["As96–In99", "In99–O184", "O112–Al143", "Cl263–H264"], "formed": ["In99–O137", "In99–Cl263", "Ga102–H264", "Al143–O184"]}, "barrier_eV": {"HSE06": 0.23, "HISS": 0.29, "LC-ωPBE": 0.35, "r²SCAN": 0.13, "r²SCAN+rVV10": 0.13, "RPBE": 0.07}, "reverse_barrier_eV": {"HSE06": 0.75, "HISS": 1.06, "LC-ωPBE": 1.34, "r²SCAN": 0.55, "r²SCAN+rVV10": 0.51, "RPBE": 0.1}, "reaction_energy_eV": {"HSE06": -0.52, "HISS": -0.77, "LC-ωPBE": -0.99, "r²SCAN": -0.42, "r²SCAN+rVV10": -0.37, "RPBE": -0.02}, "eV over the neutral dangling bond alone and HCl in the gas": {"start": {"HSE06": 0.24, "HISS": 0.18, "LC-ωPBE": 0.15, "r²SCAN": -0.08, "r²SCAN+rVV10": -0.4, "RPBE": 0.73}, "top": {"HSE06": 0.47, "HISS": 0.47, "LC-ωPBE": 0.5, "r²SCAN": 0.05, "r²SCAN+rVV10": -0.27, "RPBE": 0.8}, "end": {"HSE06": -0.28, "HISS": -0.58, "LC-ωPBE": -0.83, "r²SCAN": -0.49, "r²SCAN+rVV10": -0.78, "RPBE": 0.71}}, "eV over the neutral passivated site alone and a free H atom": {"start": {"HSE06": -0.4, "HISS": -0.32, "LC-ωPBE": -0.22, "r²SCAN": -0.58, "r²SCAN+rVV10": -0.66, "RPBE": -0.43}, "top": {"HSE06": -0.17, "HISS": -0.03, "LC-ωPBE": 0.13, "r²SCAN": -0.45, "r²SCAN+rVV10": -0.53, "RPBE": -0.36}, "end": {"HSE06": -0.92, "HISS": -1.09, "LC-ωPBE": -1.2, "r²SCAN": -1.0, "r²SCAN+rVV10": -1.04, "RPBE": -0.45}}, "reaction_energy_between_the_separated_parts_eV": {"HSE06": 0.65, "HISS": 0.5, "LC-ωPBE": 0.37, "r²SCAN": 0.51, "r²SCAN+rVV10": 0.26, "RPBE": 1.16}, "agreement_of_the_functionals": {"spread_of_the_barrier": "0.28 eV, or 122% of HSE06's barrier", "all_give_the_reaction_energy_one_sign": true}, "paths": {"HSE06": {"distance_along_it_angstrom": [0.0, 0.6, 1.21, 1.83, 2.62, 3.53, 4.42], "uncorrected_energy_eV": [0.0, 0.0, 0.04, 0.23, -0.39, -0.49, -0.52], "lengths_angstrom": {"As96–In99": [2.84, 2.82, 2.82, 2.94, 3.45, 3.91, 4.03], "In99–O137": [3.15, 3.21, 3.34, 3.34, 3.09, 2.5, 2.37], "In99–O184": [2.43, 2.75, 2.7, 2.71, 2.72, 2.85, 3.09], "In99–Cl263": [3.29, 3.35, 2.99, 2.59, 2.46, 2.52, 2.53], "Ga102–Cl263": [3.42, 3.46, 3.31, 3.29, 3.59, 3.55, 3.49], "Ga102–H264": [2.08, 2.12, 1.93, 1.66, 1.54, 1.54, 1.54], "O112–Al143": [1.89, 2.06, 2.05, 2.07, 2.07, 2.1, 2.79], "Al143–O184": [2.42, 2.05, 2.05, 2.03, 2.02, 2.03, 1.83], "Cl263–H264": [1.36, 1.36, 1.43, 1.83, 2.55, 2.66, 2.66]}}, "r²SCAN": {"distance_along_it_angstrom": [0.0, 0.54, 1.14, 1.89, 2.71, 3.52, 4.21], "uncorrected_energy_eV": [0.0, 0.01, 0.13, -0.27, -0.39, -0.43, -0.42], "lengths_angstrom": {"As96–In99": [2.83, 2.81, 2.83, 3.13, 3.6, 3.92, 3.99], "In99–O137": [3.17, 3.31, 3.46, 3.38, 2.91, 2.43, 2.38], "In99–O184": [2.41, 2.6, 2.6, 2.62, 2.74, 2.86, 3.06], "In99–Cl263": [3.27, 3.12, 2.68, 2.5, 2.49, 2.53, 2.55], "Ga102–Cl263": [3.4, 3.36, 3.39, 3.69, 3.64, 3.53, 3.5], "Ga102–H264": [2.04, 1.97, 1.65, 1.53, 1.53, 1.53, 1.53], "O112–Al143": [1.89, 2.0, 2.03, 2.03, 2.05, 2.08, 2.65], "Al143–O184": [2.43, 2.13, 2.06, 2.03, 2.04, 2.06, 1.85], "Cl263–H264": [1.39, 1.42, 1.84, 2.58, 2.67, 2.66, 2.65]}}}, "hydrogen's_vibrations_in_r²SCAN": {"moving_atoms_with_all_others_held": ["H264"], "harmonic_modes_per_cm": {"start": [512, 541, 1615], "top": ["452i", 503, 957], "end": [474, 674, 2027]}, "zero_point_energy_to_add_eV": {"barrier": {"H": -0.075, "D": -0.053}, "reverse_barrier": {"H": -0.106, "D": -0.075}, "reaction_energy": {"H": 0.031, "D": 0.022}}}, "rates": {"about": "Estimates as (kT/h) exp(−barrier/kT), with any zero-point term above, and with no entropy or tunnelling. They are for atoms that already lie as at that end, so the supply of a reactant isn't in them. A barrier under 0.15 eV has none, nor has a path with no top between its ends, or an end that is held or that lies over a dip. The isotope ratio is from the harmonic partition functions of the modes above. An error of 0.1 eV is a factor of 18 at 125 °C, and of 6 at 400 °C.", "forward at 125 °C": {"log10_per_second": {"HSE06": 11.0, "HISS": 10.2, "LC-ωPBE": 9.4}, "spread_in_decades": 1.6, "rate_over_that_with_D_for_every_moving_H": 2.1}, "forward at 400 °C": {"log10_per_second": {"HSE06": 12.0, "HISS": 11.5, "LC-ωPBE": 11.1}, "spread_in_decades": 0.9, "rate_over_that_with_D_for_every_moving_H": 1.7}, "reverse at 125 °C": {"log10_per_second": {"HSE06": 4.8, "HISS": 0.8, "LC-ωPBE": -2.7, "r²SCAN": 7.3, "r²SCAN+rVV10": 7.8}, "spread_in_decades": 10.5, "rate_over_that_with_D_for_every_moving_H": 2.6}, "reverse at 400 °C": {"log10_per_second": {"HSE06": 8.3, "HISS": 6.0, "LC-ωPBE": 3.9, "r²SCAN": 9.8, "r²SCAN+rVV10": 10.1}, "spread_in_decades": 6.2, "rate_over_that_with_D_for_every_moving_H": 1.9}}, "electrons_in_HSE06": {"gap of In₀.₅Ga₀.₅As, eV": 0.52, "start": {"iao_charges": {"Cl263": -0.13, "H264": 0.15, "Ga102": 0.37}, "hirshfeld_spins": {"Ga102": 0.33, "Cl263": 0.13, "As93": 0.1, "H264": 0.09}, "localised orbitals over the valence edge of In₀.₅Ga₀.₅As": [{"eV": -0.01, "spin": "up", "filling": 1.0, "largest_shares": {"Ga102": 0.2, "H264": 0.16, "As93": 0.12, "Cl263": 0.09}}, {"eV": 1.19, "spin": "down", "filling": 0.0, "largest_shares": {"Ga102": 0.18, "H264": 0.11, "As93": 0.08, "As94": 0.07}}]}, "top": {"iao_charges": {"Cl263": -0.21, "H264": 0.0, "Ga102": 0.45}, "hirshfeld_spins": {"Cl263": 0.26, "Ga102": 0.14, "H264": 0.13, "As96": 0.1}, "localised orbitals over the valence edge of In₀.₅Ga₀.₅As": [{"eV": 0.13, "spin": "down", "filling": 0.0, "largest_shares": {"Cl263": 0.21, "H264": 0.18, "As96": 0.08, "Ga102": 0.08}}]}, "end": {"iao_charges": {"Cl263": -0.32, "H264": -0.1, "Ga102": 0.43}, "hirshfeld_spins": {"As96": 0.5, "Cl263": 0.19}, "localised orbitals over the valence edge of In₀.₅Ga₀.₅As": [{"eV": 0.09, "spin": "up", "filling": 1.0, "largest_shares": {"As96": 0.36, "Cl263": 0.16, "As80": 0.07}}]}}, "ends_in_HSE06": {"start": [{"atom": "Cl263", "bonds_angstrom": {"H264": 1.363}}, {"atom": "H264", "bonds_angstrom": {"Cl263": 1.363}}, {"atom": "Ga102", "bonds_angstrom": {"O108": 1.891, "As94": 2.46, "As93": 2.641}, "bond_angles_degrees": [107.0, 109.2, 123.0]}], "end": [{"atom": "Cl263", "bonds_angstrom": {"In99": 2.535}}, {"atom": "H264", "bonds_angstrom": {"Ga102": 1.539}}, {"atom": "Ga102", "bonds_angstrom": {"H264": 1.539, "O108": 1.916, "As94": 2.458, "As93": 2.626}, "bond_angles_degrees": [104.0, 105.0, 105.8, 106.2, 116.1, 120.3]}]}, "near_atoms_in_HSE06_angstrom": {"start": {"H264": [-0.19, 0.6, 0.15], "Ga102": [-0.6, -1.11, -0.97], "Cl263": [-0.06, 1.87, 0.63], "O182": [-0.78, -0.71, 2.55], "O108": [-1.57, -2.4, 0.02], "O231": [2.09, -1.29, 1.9], "As93": [-1.76, 0.76, -2.43], "Al147": [0.94, -0.5, 3.03], "Al241": [-1.36, -2.35, 1.84], "As94": [1.02, -2.25, -2.42], "O111": [3.19, 0.85, 0.86], "In99": [2.94, 2.38, -0.63], "O155": [1.63, 1.12, 3.34], "O115": [-3.34, 2.04, 0.87], "Al145": [3.63, -0.82, 1.17], "O256": [0.21, -3.32, 2.21], "In103": [-2.97, 2.64, -1.11], "Al202": [2.97, 1.74, 2.35], "Ga88": [-0.37, 2.29, -3.87], "As96": [1.02, 3.67, -2.27], "O184": [2.55, 3.24, 1.61], "O106": [-2.04, 4.38, -0.55], "In101": [-3.35, -3.46, -0.63], "O136": [0.55, 3.6, 3.56], "O105": [3.98, 4.18, -0.74], "Al143": [3.81, 5.11, 0.72], "O137": [5.82, 2.21, 0.63], "O112": [5.25, -5.54, 0.19]}, "top, those over 0.1 Å from the start": {"H264": [0.0, 0.0, 0.0], "Cl263": [0.46, 1.78, 0.03], "O111": [3.32, 0.89, 0.9], "In99": [2.89, 2.22, -0.74], "O115": [-3.25, 2.0, 0.88], "As96": [0.98, 3.76, -2.37], "O184": [2.67, 3.35, 1.72], "O105": [3.91, 4.05, -0.71], "Al143": [3.68, 4.86, 0.82], "O137": [5.94, 2.24, 0.63]}, "end, those over 0.1 Å from the start": {"H264": [0.13, -0.24, 0.23], "Ga102": [-0.53, -1.05, -0.89], "Cl263": [1.25, 1.95, -0.77], "O111": [3.37, 0.8, 1.03], "In99": [3.79, 1.96, -0.66], "Al145": [3.69, -0.9, 1.25], "Al202": [3.0, 1.73, 2.45], "Ga88": [-0.47, 2.28, -3.96], "As96": [0.83, 3.89, -2.59], "O184": [2.58, 3.29, 1.85], "O136": [0.46, 3.63, 3.61], "O105": [3.94, 4.04, -0.69], "Al143": [3.41, 4.58, 0.87], "O112": [5.55, -5.55, 0.11]}}, "other_routes_in_r²SCAN": ["Its top lies 0.06 eV over the given one's.", "Its top lies 0.24 eV over the given one's."], "run_times": ["r²SCAN relaxation in our DFT code (262 atoms): 176 s on 16 vCPUs (AMD EPYC).", "r²SCAN single point with a search for lower states in our DFT code, 6 runs (261 to 263 atoms): 114 to 426 s each on 32 vCPUs (AMD EPYC, Intel Xeon).", "sketches of the reaction's routes from a model of springs: 4 s on 2 vCPUs (AMD EPYC).", "searches for saddles and their ends with a learned potential, and not DFT (263 atoms): 91 s on one shared H100.", "r²SCAN single point in our DFT code, 4 runs (263 atoms): 217 to 367 s each on 16 vCPUs (Intel Xeon 6975P-C, Intel Xeon Platinum 8488C).", "r²SCAN relaxation of a reaction's end in our DFT code, 10 runs (261 to 263 atoms): 159 to 1,011 s each on 16 vCPUs (AMD EPYC, AMD EPYC 9R45, Intel Xeon).", "r²SCAN elastic band in our DFT code, 3 runs (263 atoms): 2,270 to 3,930 s each on 32 vCPUs (AMD EPYC).", "HSE06 relaxation in our DFT code (262 atoms): 330 s on 32 vCPUs (AMD EPYC).", "HSE06 single point with a search for lower states in our DFT code, 2 runs (261 to 262 atoms): 55 to 96 s each on one H200.", "HSE06 relaxation of a reaction's end in our DFT code, 2 runs (263 atoms): 923 to 1,170 s each on 32 vCPUs (Intel Xeon).", "HSE06 elastic band in our DFT code (263 atoms): 500 s on one H100.", "HSE06 single point with a search for lower states in our DFT code, 4 runs (262 to 263 atoms): 57 to 71 s each on one H100.", "HSE06 relaxation of a reaction's end in our DFT code (261 atoms): 32 s on one H200.", "HSE06 relaxation of a reaction's end in our DFT code (262 atoms): 19 s on one H100.", "HISS single point with a search for lower states in our DFT code, 5 runs (262 to 263 atoms): 72 to 86 s each on one H100.", "HISS single point with a search for lower states in our DFT code (261 atoms): 82 s on one H200.", "RPBE single point with a search for lower states in our DFT code, 6 runs (261 to 263 atoms): 92 to 277 s each on 32 vCPUs (AMD EPYC, Intel Xeon).", "r²SCAN+rVV10 single point with a search for lower states in our DFT code, 6 runs (261 to 263 atoms): 99 to 370 s each on 32 vCPUs (AMD EPYC, Intel Xeon).", "LC-ωPBE single point with a search for lower states in our DFT code, 4 runs (262 to 263 atoms): 122 to 196 s each on one H100.", "LC-ωPBE single point with a search for lower states in our DFT code, 2 runs (261 to 262 atoms): 111 to 182 s each on one H200.", "r²SCAN displacements of hydrogen in our DFT code, 3 runs (263 atoms): 629 to 1,098 s each on 16 vCPUs (AMD EPYC)."]}